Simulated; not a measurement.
{"subject": "A step of wet etching: the Si–N bond of Si(NH₂)₂(OH)–NH₂, attacked in water by two HF, with 3 further water molecules", "context": "The cluster is a free molecule that stands for one site of silicon nitride, with no lattice to hold it. The etchant is met in concentrated HF. Clusters and etchants are crossed systematically, so this needn't be a workable etch, and one step's rate isn't a film's etch rate.", "cluster_smiles": "N[Si:1](N)(O)[NH2:2]", "etchant_smiles": "[FH:3].F", "numbered_atoms": "1 is the centre, 2 leaves it, and 3 or an atom like it attacks. Protons on N, O, S and halogens are free to move, so the names are of the starting forms.", "total_charge": 0, "method": {"search": "A learned potential (OrbMol-v2), with a correction for the solvent that we fitted to DFT, searched at random for the complexes, intermediates and saddles, with protons passing directly or by way of the other molecules. It kept only paths on which the named etchant breaks the named bond, though a water may bind the centre too, and which leave the cluster's other bonds whole. So an attack by another of the molecules, on another bond or on a capping group may be faster. Most of that search ran on a quicker network that we taught to copy the potential, which then refined the lowest. All structures are closed shells, so no path by way of radicals, or of the solid's own electrons and holes, was searched.", "structures_and_vibrations": "B3LYP-D4 in PySCF, in a C-PCM continuum of water with SMD's radii (but at least 2 Å for metals), then converged the lowest candidates, followed each saddle downhill to both its ends by relaxations in short steps, and gave the vibrations, by differences of its forces. Its basis is def2-SVP on H to F, and def2-TZVP on heavier atoms without the main groups' f functions, with diffuse functions on N, chalcogens and halogens. Every structure, vibration and energy here is from DFT or beyond. ", "energies": "Final energies are single points by PySCF, in the def2-TZVPD basis with density fitting, in SMD's continuum of water at 25 °C, with SMD18's radii for Br and I and at least 2 Å for each metal. Elements past Kr have def2's scalar-relativistic core potentials, and there is no other relativity, no spin–orbit coupling and no counterpoise correction. The second continuum is C-PCM, with 1.2 times the van der Waals radii (1.32 Å for H, and at least 2.4 Å for metals) and no surface tensions. The values in a vacuum are on the same structures. There most ions with two or more negative charges don't bind their last electrons, which only the basis holds in. CCSD(T) is a composite estimate of its basis limit in a vacuum, with ωB97M-V's solvation energy added: Hartree–Fock in quadruple zeta, MP2's correlation extrapolated from triple and quadruple zeta (both by PySCF), and Psi4's DLPNO-CCSD(T) less its local MP2 in triple zeta, with its normal cut-offs, but for a tight one on pairs and looser ones on triples. The bases are jun-cc-pV(n+d)Z for H, B to F and Al to Cl, cc-pwCVnZ for the d block, and aug-cc-pwCVnZ less its highest diffuse shell for the heavier p block, with core potentials from Cu on. The d block's outer cores and the heavier p block's d shells are correlated, and other cores are frozen. On 14 small reactions of ours, the local approximation was 0.014 eV (0.6% of their mean size) from canonical CCSD(T) on average, and at most 0.04 eV (3%), and bound every complex a little too weakly.", "charges_and_bond_orders": "Charges, Wiberg's bond orders (both in intrinsic atomic orbitals) and frontier levels are ωB97M-V's in SMD. Atoms are numbered by their lines in that point's own structure, and angles are in degrees.", "free_energies": "A free energy adds to each method's energy the zero-point and thermal terms of a rigid rotor and harmonic oscillator, with Grimme's free-rotor entropy for soft modes, at 1 mol/L. Each state is the lowest arrangement that was found for it, with no symmetry number or entropy of conformers, so values are for one bond. Changes of conformer and of hydrogen bonds, the moves of protons away from an intermediate's centre or within the reactants' and products' complexes, and a metal's uptake of water are all taken to be fast.", "barriers_and_rates": "The barrier is the largest rise in free energy along the path, from the separate reactants, their complex, or any intermediate that is reached before that rise's top. B3LYP-D4, with estimated thermal terms, judges which minima off the path are so reached. But where such a minimum seemed deep enough to raise the barrier, and its way in lay within about 30 kJ/mol of that top, ωB97M-V at 25 °C settles it for all methods. Every method's barrier is along the path that is lowest by ωB97M-V, which needn't be its own lowest. Rates are Eyring's, with no tunnelling or recrossing. The continuum is that of pure water at 25 °C at every temperature, which is a rough stand-in for a hot or concentrated bath, and its own entropy is counted in the energy. Bringing molecules together costs a gas's entropy here, so a barrier from the separate reactants probably grows too fast with temperature, by roughly 15 kJ/mol in 100 K, and these rates give no reliable activation energy."}, "known_errors": "These calculations missed their check against measurements, in every method. On 31 measured rates of molecules in water, ωB97M-V's barriers are 13 kJ/mol (17%) off on average, which is over a hundredfold in rate. It orders 49 of 53 clearly different pairs of molecules' rates rightly, but its differences are about as far off as the measured ones are large. Against 19 etch rates of Si, Ge and their compounds, each taken as one site's barrier, it's 27 kJ/mol (30%) off, and orders only 16 of 21 clear pairs rightly, so it doesn't predict selectivities. Its 22 activation energies are 30 kJ/mol (51%) too low on average. No molecule tested an oxidation, fluoride's attack on Si, or any bond of Si or Ge but Si–O, and nothing tested HfO₂, ZrO₂, a low-k film or any III–V compound but AlN. For Si–N bonds, ωB97M-V's barriers are 38 kJ/mol (40%) too low on average against six etch rates of silicon nitride, and they wrongly make it faster than silica in dilute HF. In our own tests, three new searches in place of the one, with an earlier and less thorough way of following them up, moved 102 barriers by 4 kJ/mol (6%) on average, 13 of them by over 10, and by at most 26. Converging and vibrating the structures again in a triple-zeta basis on every atom moved 21 smaller cases' barriers by 1.2 kJ/mol (1.4%) on average, and by at most 4. The forces leave out the grid's response. Adding it, on a finer grid, moved 34 structures' free energies by 0.3 kJ/mol on average (0.4% of a typical barrier), and by at most 3.", "separate_reactants": {"about": "The zero of every level is the cluster alone at 1 mol/L, and the etchant together with its waters at 1 mol/L, each in the continuum. That leaves out the coming together of HF and HF from a dilute bath, whose free energy is +4 kJ/mol by ωB97M-V at 1 mol/L, from three waters round each.", "cluster": {"centre": "Si2", "centre's_charge": 1.79, "centre's_neighbours": [{"atoms": "Si2–N4", "group": "NH₂, which leaves", "length_ang": 1.707, "bond_order": 0.83, "charge": -1.06, "hydrogen_bonds_accepted": 0}, {"atoms": "Si2–N1", "group": "NH₂", "length_ang": 1.719, "bond_order": 0.8, "charge": -1.07, "hydrogen_bonds_accepted": 0, "angle_from_the_leaving_atom": 105}, {"atoms": "Si2–N3", "group": "NH₂", "length_ang": 1.716, "bond_order": 0.8, "charge": -1.06, "hydrogen_bonds_accepted": 0, "angle_from_the_leaving_atom": 106}, {"atoms": "Si2–O5", "group": "OH", "length_ang": 1.669, "bond_order": 0.7, "charge": -0.93, "hydrogen_bonds_accepted": 0, "angle_from_the_leaving_atom": 119}], "highest_filled_eV": -9.306, "lowest_empty_eV": 0.772}, "etchant_with_its_waters": {"molecules": "2 HF + 3 H₂O", "highest_filled_eV": -11.835}}, "mechanism": "associative: the centre takes a new group, and the bond breaks afterwards", "lowest_path_found": [{"point": "the reactants' complex", "molecules": "SiH₈N₃O⁺ + HF₂⁻ + 3 H₂O", "free_energy_at_25_C_kJ_per_mol": {"ωB97M-V": -12.6, "PBE0-D3(BJ)": -21.1, "r²SCAN-D4": -21.1, "LC-ωPBE-D3(BJ)": -16.5, "CCSD(T)": -6.7, "ωB97M-V in C-PCM": -10.5}, "energy_without_thermal_terms_by_ωB97M-V_kJ_per_mol": -76.4, "centre": "Si2", "centre's_charge": 1.85, "centre's_neighbours": [{"atoms": "Si2–N5", "group": "NH₃, which leaves", "length_ang": 1.836, "bond_order": 0.54, "charge": -0.82, "hydrogen_bonds_accepted": 0}, {"atoms": "Si2–N1", "group": "NH₂", "length_ang": 1.712, "bond_order": 0.8, "charge": -1.03, "hydrogen_bonds_accepted": 1, "angle_from_the_leaving_atom": 103}, {"atoms": "Si2–N3", "group": "NH₂", "length_ang": 1.686, "bond_order": 0.87, "charge": -1.06, "hydrogen_bonds_accepted": 0, "angle_from_the_leaving_atom": 109}, {"atoms": "Si2–O4", "group": "OH", "length_ang": 1.617, "bond_order": 0.83, "charge": -0.93, "hydrogen_bonds_accepted": 0, "angle_from_the_leaving_atom": 106}]}, {"point": "saddle 1", "what": "Between the two ends of its descents, Si2–F6 forms.", "unstable_mode_per_cm": "100i", "that_mode_mostly_changes": ["Si2–F6"], "free_energy_at_25_C_kJ_per_mol": {"ωB97M-V": -0.6, "PBE0-D3(BJ)": -0.1, "r²SCAN-D4": -5.3, "LC-ωPBE-D3(BJ)": -1.1, "CCSD(T)": 9.0, "ωB97M-V in C-PCM": 5.9}, "energy_without_thermal_terms_by_ωB97M-V_kJ_per_mol": -64.6, "centre": "Si2", "centre's_charge": 1.82, "centre's_neighbours": [{"atoms": "Si2–N5", "group": "NH₃, which leaves", "length_ang": 1.846, "bond_order": 0.55, "charge": -0.79, "hydrogen_bonds_accepted": 0}, {"atoms": "Si2–N1", "group": "NH₂", "length_ang": 1.696, "bond_order": 0.84, "charge": -1.05, "hydrogen_bonds_accepted": 0, "angle_from_the_leaving_atom": 101}, {"atoms": "Si2–N3", "group": "NH₂", "length_ang": 1.716, "bond_order": 0.8, "charge": -1.02, "hydrogen_bonds_accepted": 1, "angle_from_the_leaving_atom": 99}, {"atoms": "Si2–O4", "group": "OH", "length_ang": 1.64, "bond_order": 0.77, "charge": -0.9, "hydrogen_bonds_accepted": 0, "angle_from_the_leaving_atom": 99}, {"atoms": "Si2–F6", "group": "F", "length_ang": 2.56, "bond_order": 0.1, "charge": -0.64, "hydrogen_bonds_accepted": 1, "angle_from_the_leaving_atom": 175}]}, {"point": "intermediate 1", "what": "an adduct", "molecules": "SiH₈N₃OF + HF + 3 H₂O", "free_energy_at_25_C_kJ_per_mol": {"ωB97M-V": -53.9, "PBE0-D3(BJ)": -52.6, "r²SCAN-D4": -60.4, "LC-ωPBE-D3(BJ)": -54.4, "CCSD(T)": -53.7, "ωB97M-V in C-PCM": -49.7}, "energy_without_thermal_terms_by_ωB97M-V_kJ_per_mol": -128.7, "note": "It's the same molecule as intermediate 7, but for its conformer and any protons away from the centre, with a like group named as the one that leaves. So no saddle need be crossed between them.", "centre": "Si2", "centre's_charge": 1.83, "centre's_neighbours": [{"atoms": "Si2–N5", "group": "NH₃, which leaves", "length_ang": 2.002, "bond_order": 0.41, "charge": -0.77, "hydrogen_bonds_accepted": 0}, {"atoms": "Si2–N1", "group": "NH₂", "length_ang": 1.739, "bond_order": 0.76, "charge": -1.01, "hydrogen_bonds_accepted": 1, "angle_from_the_leaving_atom": 89}, {"atoms": "Si2–N3", "group": "NH₂", "length_ang": 1.781, "bond_order": 0.67, "charge": -0.94, "hydrogen_bonds_accepted": 1, "angle_from_the_leaving_atom": 88}, {"atoms": "Si2–O4", "group": "OH", "length_ang": 1.67, "bond_order": 0.71, "charge": -0.91, "hydrogen_bonds_accepted": 1, "angle_from_the_leaving_atom": 86}, {"atoms": "Si2–F7", "group": "F", "length_ang": 1.703, "bond_order": 0.5, "charge": -0.65, "hydrogen_bonds_accepted": 0, "angle_from_the_leaving_atom": 179}]}, {"point": "saddle 2", "what": "Between the two ends of its descents, H18 moves from F6 to N3.", "unstable_mode_per_cm": "55i", "that_mode_mostly_changes": ["F6–H18", "N3–H18"], "free_energy_at_25_C_kJ_per_mol": {"ωB97M-V": -47.6, "PBE0-D3(BJ)": -46.2, "r²SCAN-D4": -54.8, "LC-ωPBE-D3(BJ)": -49.9, "CCSD(T)": -45.9, "ωB97M-V in C-PCM": -41.3}, "energy_without_thermal_terms_by_ωB97M-V_kJ_per_mol": -124.7, "centre": "Si2", "centre's_charge": 1.84, "centre's_neighbours": [{"atoms": "Si2–N5", "group": "NH₃, which leaves", "length_ang": 1.992, "bond_order": 0.42, "charge": -0.77, "hydrogen_bonds_accepted": 0}, {"atoms": "Si2–N1", "group": "NH₂", "length_ang": 1.728, "bond_order": 0.79, "charge": -1.02, "hydrogen_bonds_accepted": 1, "angle_from_the_leaving_atom": 90}, {"atoms": "Si2–N3", "group": "NH₃", "length_ang": 1.817, "bond_order": 0.6, "charge": -0.87, "hydrogen_bonds_accepted": 0, "angle_from_the_leaving_atom": 86}, {"atoms": "Si2–O4", "group": "OH", "length_ang": 1.663, "bond_order": 0.73, "charge": -0.9, "hydrogen_bonds_accepted": 1, "angle_from_the_leaving_atom": 86}, {"atoms": "Si2–F7", "group": "F", "length_ang": 1.698, "bond_order": 0.51, "charge": -0.64, "hydrogen_bonds_accepted": 0, "angle_from_the_leaving_atom": 177}], "other_changing_bonds": [{"atoms": "N3–H18", "length_ang": 1.194, "bond_order": 0.53}, {"atoms": "F6–H18", "length_ang": 1.251, "bond_order": 0.31}]}, {"point": "intermediate 2", "what": "an adduct", "molecules": "SiH₉N₃OF⁺ + F⁻ + 3 H₂O", "free_energy_at_25_C_kJ_per_mol": {"ωB97M-V": -98.5, "PBE0-D3(BJ)": -92.8, "r²SCAN-D4": -103.1, "LC-ωPBE-D3(BJ)": -98.3, "CCSD(T)": -101.0, "ωB97M-V in C-PCM": -89.1}, "energy_without_thermal_terms_by_ωB97M-V_kJ_per_mol": -173.8, "note": "It's the same molecule as intermediate 3, but for its conformer and any protons away from the centre, with a like group named as the one that leaves. So no saddle need be crossed between them.", "centre": "Si2", "centre's_charge": 1.84, "centre's_neighbours": [{"atoms": "Si2–N5", "group": "NH₃, which leaves", "length_ang": 1.956, "bond_order": 0.45, "charge": -0.76, "hydrogen_bonds_accepted": 0}, {"atoms": "Si2–N1", "group": "NH₂", "length_ang": 1.703, "bond_order": 0.85, "charge": -1.05, "hydrogen_bonds_accepted": 0, "angle_from_the_leaving_atom": 91}, {"atoms": "Si2–N3", "group": "NH₃", "length_ang": 1.931, "bond_order": 0.48, "charge": -0.77, "hydrogen_bonds_accepted": 0, "angle_from_the_leaving_atom": 175}, {"atoms": "Si2–O4", "group": "OH", "length_ang": 1.644, "bond_order": 0.76, "charge": -0.95, "hydrogen_bonds_accepted": 0, "angle_from_the_leaving_atom": 88}, {"atoms": "Si2–F6", "group": "F", "length_ang": 1.651, "bond_order": 0.56, "charge": -0.61, "hydrogen_bonds_accepted": 0, "angle_from_the_leaving_atom": 87}], "imaginary_modes_counted_as_real_per_cm": ["70i"]}, {"point": "saddle 3", "what": "Between the two ends of its descents, Si2–N5 breaks.", "unstable_mode_per_cm": "124i", "that_mode_mostly_changes": ["Si2–N5"], "free_energy_at_25_C_kJ_per_mol": {"ωB97M-V": -50.9, "PBE0-D3(BJ)": -46.3, "r²SCAN-D4": -56.9, "LC-ωPBE-D3(BJ)": -46.4, "CCSD(T)": -49.0, "ωB97M-V in C-PCM": -45.4}, "energy_without_thermal_terms_by_ωB97M-V_kJ_per_mol": -114.8, "centre": "Si2", "centre's_charge": 1.93, "centre's_neighbours": [{"atoms": "Si2–N5", "group": "NH₃, which leaves", "length_ang": 2.935, "bond_order": 0.07, "charge": -0.86, "hydrogen_bonds_accepted": 0}, {"atoms": "Si2–N1", "group": "NH₂", "length_ang": 1.671, "bond_order": 0.89, "charge": -1.05, "hydrogen_bonds_accepted": 0, "angle_from_the_leaving_atom": 79}, {"atoms": "Si2–N3", "group": "NH₃", "length_ang": 1.824, "bond_order": 0.55, "charge": -0.81, "hydrogen_bonds_accepted": 0, "angle_from_the_leaving_atom": 73}, {"atoms": "Si2–O4", "group": "OH", "length_ang": 1.598, "bond_order": 0.85, "charge": -0.93, "hydrogen_bonds_accepted": 1, "angle_from_the_leaving_atom": 77}, {"atoms": "Si2–F6", "group": "F", "length_ang": 1.621, "bond_order": 0.61, "charge": -0.59, "hydrogen_bonds_accepted": 0, "angle_from_the_leaving_atom": 171}]}, {"point": "the products' complex", "molecules": "SiH₈N₂O₂F⁺ + NH₃ + F⁻ + 2 H₂O", "free_energy_at_25_C_kJ_per_mol": {"ωB97M-V": -122.0, "PBE0-D3(BJ)": -117.6, "r²SCAN-D4": -132.1, "LC-ωPBE-D3(BJ)": -120.3, "CCSD(T)": -122.3, "ωB97M-V in C-PCM": -116.7}, "energy_without_thermal_terms_by_ωB97M-V_kJ_per_mol": -205.9, "centre": "Si2", "centre's_charge": 1.9, "centre's_neighbours": [{"atoms": "Si2–N5", "group": "NH₃, which leaves", "length_ang": 3.912, "bond_order": 0, "charge": -0.84, "hydrogen_bonds_accepted": 1}, {"atoms": "Si2–N1", "group": "NH₃", "length_ang": 1.957, "bond_order": 0.45, "charge": -0.77, "hydrogen_bonds_accepted": 0}, {"atoms": "Si2–N3", "group": "NH₃", "length_ang": 1.911, "bond_order": 0.49, "charge": -0.77, "hydrogen_bonds_accepted": 0}, {"atoms": "Si2–O4", "group": "OH", "length_ang": 1.629, "bond_order": 0.79, "charge": -0.95, "hydrogen_bonds_accepted": 0}, {"atoms": "Si2–F6", "group": "F", "length_ang": 1.642, "bond_order": 0.57, "charge": -0.61, "hydrogen_bonds_accepted": 0}, {"atoms": "Si2–O9", "group": "OH", "length_ang": 1.656, "bond_order": 0.73, "charge": -0.91, "hydrogen_bonds_accepted": 0}]}], "barrier": {"at_25_C_kJ_per_mol": {"ωB97M-V": 47.6, "PBE0-D3(BJ)": 46.5, "r²SCAN-D4": 46.2, "LC-ωPBE-D3(BJ)": 51.9, "CCSD(T)": 51.9, "ωB97M-V in C-PCM": 43.8}, "range_over_the_methods_kJ_per_mol": 8.1, "that_range_as_percent_of_ωB97M-V's_barrier": 17, "by_ωB97M-V_it_runs": "from intermediate 2 to saddle 3", "its_parts_by_ωB97M-V_kJ_per_mol": {"energy_in_a_vacuum": 35.8, "the_continuum": 23.2, "zero_point_energy": -12.6, "thermal_enthalpy": 0.1, "minus_T_times_entropy": 1.1}, "the_same_rise_by_the_structures'_B3LYP-D4_kJ_per_mol": 36.7}, "rates": [{"celsius": 25, "barrier_by_ωB97M-V_kJ_per_mol": 47.6, "log10_of_the_rate_per_second_with_1_mol_per_L_of_etchant_with_its_parts_together": {"ωB97M-V": 4.5, "PBE0-D3(BJ)": 4.6, "r²SCAN-D4": 4.7, "LC-ωPBE-D3(BJ)": 3.7, "CCSD(T)": 3.7, "ωB97M-V in C-PCM": 5.1}}, {"celsius": 80, "barrier_by_ωB97M-V_kJ_per_mol": 47.7, "log10_of_the_rate_per_second_with_1_mol_per_L_of_etchant_with_its_parts_together": {"ωB97M-V": 5.8, "PBE0-D3(BJ)": 6.0, "r²SCAN-D4": 6.0, "LC-ωPBE-D3(BJ)": 5.2, "CCSD(T)": 5.2, "ωB97M-V in C-PCM": 6.4}}], "another_path": {"mechanism": "associative: the centre takes a new group, and the bond breaks afterwards", "points": ["the reactants' complex", "saddle 1", "intermediate 1", "saddle 2", "intermediate 2", {"point": "intermediate 3", "what": "an adduct", "molecules": "SiH₉N₃OF⁺ + F⁻ + 3 H₂O", "energy_without_thermal_terms_by_ωB97M-V_kJ_per_mol": -174.6, "note": "It's the same molecule as intermediate 2, but for its conformer and any protons away from the centre, with a like group named as the one that leaves. So no saddle need be crossed between them.", "centre": "Si2", "centre's_charge": 1.85, "centre's_neighbours": [{"atoms": "Si2–N5", "group": "NH₂, which leaves", "length_ang": 1.725, "bond_order": 0.79, "charge": -1.03, "hydrogen_bonds_accepted": 1}, {"atoms": "Si2–N1", "group": "NH₃", "length_ang": 1.931, "bond_order": 0.48, "charge": -0.77, "hydrogen_bonds_accepted": 0, "angle_from_the_leaving_atom": 91}, {"atoms": "Si2–N3", "group": "NH₃", "length_ang": 1.955, "bond_order": 0.45, "charge": -0.76, "hydrogen_bonds_accepted": 0, "angle_from_the_leaving_atom": 91}, {"atoms": "Si2–O4", "group": "OH", "length_ang": 1.636, "bond_order": 0.78, "charge": -0.95, "hydrogen_bonds_accepted": 0, "angle_from_the_leaving_atom": 123}, {"atoms": "Si2–F6", "group": "F", "length_ang": 1.646, "bond_order": 0.57, "charge": -0.61, "hydrogen_bonds_accepted": 0, "angle_from_the_leaving_atom": 121}]}, {"point": "saddle 4", "what": "Between the two ends of its descents, Si2–F7 forms.", "unstable_mode_per_cm": "101i", "that_mode_mostly_changes": ["Si2–F7"], "free_energy_at_25_C_kJ_per_mol": {"ωB97M-V": -49.8, "PBE0-D3(BJ)": -39.7, "r²SCAN-D4": -52.8, "LC-ωPBE-D3(BJ)": -48.3, "CCSD(T)": -48.4, "ωB97M-V in C-PCM": -39.2}, "energy_without_thermal_terms_by_ωB97M-V_kJ_per_mol": -122.2, "centre": "Si2", "centre's_charge": 1.85, "centre's_neighbours": [{"atoms": "Si2–N5", "group": "NH₂, which leaves", "length_ang": 1.702, "bond_order": 0.82, "charge": -1.06, "hydrogen_bonds_accepted": 0}, {"atoms": "Si2–N1", "group": "NH₃", "length_ang": 1.914, "bond_order": 0.48, "charge": -0.76, "hydrogen_bonds_accepted": 0, "angle_from_the_leaving_atom": 108}, {"atoms": "Si2–N3", "group": "NH₃", "length_ang": 1.913, "bond_order": 0.48, "charge": -0.77, "hydrogen_bonds_accepted": 0, "angle_from_the_leaving_atom": 109}, {"atoms": "Si2–O4", "group": "OH", "length_ang": 1.696, "bond_order": 0.65, "charge": -0.91, "hydrogen_bonds_accepted": 1, "angle_from_the_leaving_atom": 98}, {"atoms": "Si2–F6", "group": "F", "length_ang": 1.689, "bond_order": 0.52, "charge": -0.63, "hydrogen_bonds_accepted": 0, "angle_from_the_leaving_atom": 97}, {"atoms": "Si2–F7", "group": "F", "length_ang": 2.62, "bond_order": 0.1, "charge": -0.7, "hydrogen_bonds_accepted": 2, "angle_from_the_leaving_atom": 178}], "other_imaginary_modes_counted_as_real_per_cm": ["19i"]}, {"point": "intermediate 4", "what": "an adduct", "molecules": "SiH₉N₃OF₂ + 3 H₂O", "free_energy_at_25_C_kJ_per_mol": {"ωB97M-V": -103.2, "PBE0-D3(BJ)": -95.3, "r²SCAN-D4": -108.6, "LC-ωPBE-D3(BJ)": -100.4, "CCSD(T)": -104.4, "ωB97M-V in C-PCM": -97.0}, "energy_without_thermal_terms_by_ωB97M-V_kJ_per_mol": -193.2, "centre": "Si2", "centre's_charge": 1.85, "centre's_neighbours": [{"atoms": "Si2–N5", "group": "NH₂, which leaves", "length_ang": 1.809, "bond_order": 0.64, "charge": -1.0, "hydrogen_bonds_accepted": 1}, {"atoms": "Si2–N1", "group": "NH₃", "length_ang": 1.975, "bond_order": 0.43, "charge": -0.76, "hydrogen_bonds_accepted": 0, "angle_from_the_leaving_atom": 93}, {"atoms": "Si2–N3", "group": "NH₃", "length_ang": 1.952, "bond_order": 0.45, "charge": -0.75, "hydrogen_bonds_accepted": 0, "angle_from_the_leaving_atom": 94}, {"atoms": "Si2–O4", "group": "OH", "length_ang": 1.746, "bond_order": 0.58, "charge": -0.91, "hydrogen_bonds_accepted": 1, "angle_from_the_leaving_atom": 90}, {"atoms": "Si2–F6", "group": "F", "length_ang": 1.717, "bond_order": 0.49, "charge": -0.66, "hydrogen_bonds_accepted": 0, "angle_from_the_leaving_atom": 91}, {"atoms": "Si2–F7", "group": "F", "length_ang": 1.727, "bond_order": 0.49, "charge": -0.66, "hydrogen_bonds_accepted": 0, "angle_from_the_leaving_atom": 180}]}, {"point": "saddle 5", "what": "Between the two ends of its descents, H24 moves from O9 to N5.", "unstable_mode_per_cm": "965i", "that_mode_mostly_changes": ["N5–H24", "O9–H24"], "free_energy_at_25_C_kJ_per_mol": {"ωB97M-V": -92.0, "PBE0-D3(BJ)": -89.7, "r²SCAN-D4": -105.0, "LC-ωPBE-D3(BJ)": -91.8, "CCSD(T)": -90.9, "ωB97M-V in C-PCM": -89.6}, "energy_without_thermal_terms_by_ωB97M-V_kJ_per_mol": -167.1, "centre": "Si2", "centre's_charge": 1.86, "centre's_neighbours": [{"atoms": "Si2–N5", "group": "NH₂, which leaves", "length_ang": 1.849, "bond_order": 0.58, "charge": -0.9, "hydrogen_bonds_accepted": 1}, {"atoms": "Si2–N1", "group": "NH₃", "length_ang": 1.987, "bond_order": 0.43, "charge": -0.76, "hydrogen_bonds_accepted": 0, "angle_from_the_leaving_atom": 176}, {"atoms": "Si2–N3", "group": "NH₃", "length_ang": 1.983, "bond_order": 0.43, "charge": -0.77, "hydrogen_bonds_accepted": 0, "angle_from_the_leaving_atom": 92}, {"atoms": "Si2–O4", "group": "OH", "length_ang": 1.715, "bond_order": 0.63, "charge": -0.98, "hydrogen_bonds_accepted": 0, "angle_from_the_leaving_atom": 94}, {"atoms": "Si2–F6", "group": "F", "length_ang": 1.699, "bond_order": 0.51, "charge": -0.65, "hydrogen_bonds_accepted": 0, "angle_from_the_leaving_atom": 95}, {"atoms": "Si2–F7", "group": "F", "length_ang": 1.719, "bond_order": 0.48, "charge": -0.66, "hydrogen_bonds_accepted": 0, "angle_from_the_leaving_atom": 90}], "other_changing_bonds": [{"atoms": "N5–H24", "length_ang": 1.32, "bond_order": 0.42}, {"atoms": "O9–H24", "length_ang": 1.195, "bond_order": 0.45}], "other_imaginary_modes_counted_as_real_per_cm": ["7i"]}, {"point": "intermediate 5", "what": "an adduct", "molecules": "SiH₁₀N₃OF₂⁺ + OH⁻ + 2 H₂O", "free_energy_at_25_C_kJ_per_mol": {"ωB97M-V": -100.5, "PBE0-D3(BJ)": -93.7, "r²SCAN-D4": -111.2, "LC-ωPBE-D3(BJ)": -98.6, "CCSD(T)": -99.3, "ωB97M-V in C-PCM": -95.9}, "energy_without_thermal_terms_by_ωB97M-V_kJ_per_mol": -193.4, "centre": "Si2", "centre's_charge": 1.87, "centre's_neighbours": [{"atoms": "Si2–N5", "group": "NH₃, which leaves", "length_ang": 1.955, "bond_order": 0.46, "charge": -0.78, "hydrogen_bonds_accepted": 0}, {"atoms": "Si2–N1", "group": "NH₃", "length_ang": 1.941, "bond_order": 0.46, "charge": -0.76, "hydrogen_bonds_accepted": 0, "angle_from_the_leaving_atom": 89}, {"atoms": "Si2–N3", "group": "NH₃", "length_ang": 1.94, "bond_order": 0.46, "charge": -0.76, "hydrogen_bonds_accepted": 0, "angle_from_the_leaving_atom": 89}, {"atoms": "Si2–O4", "group": "OH", "length_ang": 1.691, "bond_order": 0.66, "charge": -0.99, "hydrogen_bonds_accepted": 0, "angle_from_the_leaving_atom": 93}, {"atoms": "Si2–F6", "group": "F", "length_ang": 1.712, "bond_order": 0.49, "charge": -0.66, "hydrogen_bonds_accepted": 0, "angle_from_the_leaving_atom": 86}, {"atoms": "Si2–F7", "group": "F", "length_ang": 1.688, "bond_order": 0.52, "charge": -0.64, "hydrogen_bonds_accepted": 0, "angle_from_the_leaving_atom": 175}]}, {"point": "saddle 6", "what": "Between the two ends of its descents, H15 moves from O4 to O10.", "unstable_mode_per_cm": "846i", "that_mode_mostly_changes": ["O10–H15", "O4–H15"], "free_energy_at_25_C_kJ_per_mol": {"ωB97M-V": -91.7, "PBE0-D3(BJ)": -89.8, "r²SCAN-D4": -107.7, "LC-ωPBE-D3(BJ)": -93.7, "CCSD(T)": -89.2, "ωB97M-V in C-PCM": -83.2}, "energy_without_thermal_terms_by_ωB97M-V_kJ_per_mol": -168.8, "centre": "Si2", "centre's_charge": 1.86, "centre's_neighbours": [{"atoms": "Si2–N5", "group": "NH₃, which leaves", "length_ang": 1.952, "bond_order": 0.46, "charge": -0.75, "hydrogen_bonds_accepted": 0}, {"atoms": "Si2–N1", "group": "NH₃", "length_ang": 1.985, "bond_order": 0.42, "charge": -0.77, "hydrogen_bonds_accepted": 0, "angle_from_the_leaving_atom": 89}, {"atoms": "Si2–N3", "group": "NH₃", "length_ang": 1.941, "bond_order": 0.46, "charge": -0.76, "hydrogen_bonds_accepted": 0, "angle_from_the_leaving_atom": 173}, {"atoms": "Si2–O4", "group": "OH", "length_ang": 1.665, "bond_order": 0.72, "charge": -1.02, "hydrogen_bonds_accepted": 1, "angle_from_the_leaving_atom": 94}, {"atoms": "Si2–F6", "group": "F", "length_ang": 1.722, "bond_order": 0.48, "charge": -0.66, "hydrogen_bonds_accepted": 0, "angle_from_the_leaving_atom": 86}, {"atoms": "Si2–F7", "group": "F", "length_ang": 1.699, "bond_order": 0.51, "charge": -0.65, "hydrogen_bonds_accepted": 0, "angle_from_the_leaving_atom": 89}], "other_changing_bonds": [{"atoms": "O4–H15", "length_ang": 1.198, "bond_order": 0.44}, {"atoms": "O10–H15", "length_ang": 1.229, "bond_order": 0.42}], "other_imaginary_modes_counted_as_real_per_cm": ["14i"]}, {"point": "intermediate 6", "what": "an adduct", "molecules": "SiH₉N₃OF₂ + 3 H₂O", "free_energy_at_25_C_kJ_per_mol": {"ωB97M-V": -104.0, "PBE0-D3(BJ)": -98.5, "r²SCAN-D4": -115.0, "LC-ωPBE-D3(BJ)": -106.3, "CCSD(T)": -104.0, "ωB97M-V in C-PCM": -90.1}, "energy_without_thermal_terms_by_ωB97M-V_kJ_per_mol": -182.3, "centre": "Si2", "centre's_charge": 1.85, "centre's_neighbours": [{"atoms": "Si2–N5", "group": "NH₃, which leaves", "length_ang": 1.959, "bond_order": 0.45, "charge": -0.75, "hydrogen_bonds_accepted": 0}, {"atoms": "Si2–N1", "group": "NH₃", "length_ang": 1.994, "bond_order": 0.42, "charge": -0.76, "hydrogen_bonds_accepted": 0, "angle_from_the_leaving_atom": 88}, {"atoms": "Si2–N3", "group": "NH₃", "length_ang": 1.955, "bond_order": 0.45, "charge": -0.76, "hydrogen_bonds_accepted": 0, "angle_from_the_leaving_atom": 172}, {"atoms": "Si2–O4", "group": "O", "length_ang": 1.649, "bond_order": 0.76, "charge": -1.05, "hydrogen_bonds_accepted": 3, "angle_from_the_leaving_atom": 93}, {"atoms": "Si2–F6", "group": "F", "length_ang": 1.725, "bond_order": 0.48, "charge": -0.66, "hydrogen_bonds_accepted": 0, "angle_from_the_leaving_atom": 86}, {"atoms": "Si2–F7", "group": "F", "length_ang": 1.704, "bond_order": 0.51, "charge": -0.65, "hydrogen_bonds_accepted": 0, "angle_from_the_leaving_atom": 90}]}, {"point": "saddle 7", "what": "Between the two ends of its descents, Si2–N5 breaks.", "unstable_mode_per_cm": "95i", "that_mode_mostly_changes": ["Si2–N5"], "free_energy_at_25_C_kJ_per_mol": {"ωB97M-V": -78.8, "PBE0-D3(BJ)": -69.0, "r²SCAN-D4": -86.3, "LC-ωPBE-D3(BJ)": -72.4, "ωB97M-V in C-PCM": -68.3}, "energy_without_thermal_terms_by_ωB97M-V_kJ_per_mol": -151.9, "centre": "Si2", "centre's_charge": 1.88, "centre's_neighbours": [{"atoms": "Si2–N5", "group": "NH₃, which leaves", "length_ang": 2.731, "bond_order": 0.13, "charge": -0.83, "hydrogen_bonds_accepted": 0}, {"atoms": "Si2–N1", "group": "NH₃", "length_ang": 1.912, "bond_order": 0.48, "charge": -0.76, "hydrogen_bonds_accepted": 0, "angle_from_the_leaving_atom": 79}, {"atoms": "Si2–N3", "group": "NH₃", "length_ang": 1.929, "bond_order": 0.47, "charge": -0.75, "hydrogen_bonds_accepted": 0, "angle_from_the_leaving_atom": 81}, {"atoms": "Si2–O4", "group": "O", "length_ang": 1.6, "bond_order": 0.91, "charge": -1.1, "hydrogen_bonds_accepted": 2, "angle_from_the_leaving_atom": 180}, {"atoms": "Si2–F6", "group": "F", "length_ang": 1.675, "bond_order": 0.53, "charge": -0.63, "hydrogen_bonds_accepted": 0, "angle_from_the_leaving_atom": 74}, {"atoms": "Si2–F7", "group": "F", "length_ang": 1.675, "bond_order": 0.53, "charge": -0.63, "hydrogen_bonds_accepted": 0, "angle_from_the_leaving_atom": 74}], "other_imaginary_modes_counted_as_real_per_cm": ["8i"]}, "the products' complex"], "barrier_at_25_C_kJ_per_mol": {"ωB97M-V": 48.7, "PBE0-D3(BJ)": 53.1, "r²SCAN-D4": 50.4, "LC-ωPBE-D3(BJ)": 49.9, "CCSD(T)": 52.6, "ωB97M-V in C-PCM": 50.0}}, "a_third_path": {"mechanism": "associative: the centre takes a new group, and the bond breaks afterwards", "points": ["the reactants' complex", {"point": "saddle 8", "what": "Between the two ends of its descents, Si2–F6 forms and H18 moves from F6 to F7.", "unstable_mode_per_cm": "157i", "that_mode_mostly_changes": ["Si2–F6"], "free_energy_at_25_C_kJ_per_mol": {"ωB97M-V": 2.4, "PBE0-D3(BJ)": 3.2, "r²SCAN-D4": -1.0, "LC-ωPBE-D3(BJ)": 3.4, "CCSD(T)": 7.7, "ωB97M-V in C-PCM": 6.5}, "energy_without_thermal_terms_by_ωB97M-V_kJ_per_mol": -60.9, "centre": "Si2", "centre's_charge": 1.82, "centre's_neighbours": [{"atoms": "Si2–N5", "group": "NH₂, which leaves", "length_ang": 1.723, "bond_order": 0.79, "charge": -1.01, "hydrogen_bonds_accepted": 1}, {"atoms": "Si2–N1", "group": "NH₃", "length_ang": 1.842, "bond_order": 0.54, "charge": -0.8, "hydrogen_bonds_accepted": 0, "angle_from_the_leaving_atom": 110}, {"atoms": "Si2–N3", "group": "NH₂", "length_ang": 1.688, "bond_order": 0.87, "charge": -1.04, "hydrogen_bonds_accepted": 0, "angle_from_the_leaving_atom": 128}, {"atoms": "Si2–O4", "group": "OH", "length_ang": 1.666, "bond_order": 0.71, "charge": -0.93, "hydrogen_bonds_accepted": 0, "angle_from_the_leaving_atom": 103}, {"atoms": "Si2–F6", "group": "F", "length_ang": 2.335, "bond_order": 0.15, "charge": -0.64, "hydrogen_bonds_accepted": 1, "angle_from_the_leaving_atom": 80}], "other_changing_bonds": [{"atoms": "F6–H18", "length_ang": 1.231, "bond_order": 0.33}, {"atoms": "F7–H18", "length_ang": 1.068, "bond_order": 0.48}]}, {"point": "intermediate 7", "what": "an adduct", "molecules": "SiH₈N₃OF + HF + 3 H₂O", "free_energy_at_25_C_kJ_per_mol": {"ωB97M-V": -54.6, "PBE0-D3(BJ)": -55.8, "r²SCAN-D4": -60.7, "LC-ωPBE-D3(BJ)": -57.0, "CCSD(T)": -55.7, "ωB97M-V in C-PCM": -51.3}, "energy_without_thermal_terms_by_ωB97M-V_kJ_per_mol": -128.5, "note": "It's the same molecule as intermediate 1, but for its conformer and any protons away from the centre, with a like group named as the one that leaves. So no saddle need be crossed between them.", "centre": "Si2", "centre's_charge": 1.84, "centre's_neighbours": [{"atoms": "Si2–N5", "group": "NH₂, which leaves", "length_ang": 1.737, "bond_order": 0.77, "charge": -1.01, "hydrogen_bonds_accepted": 1}, {"atoms": "Si2–N1", "group": "NH₂", "length_ang": 1.783, "bond_order": 0.66, "charge": -0.94, "hydrogen_bonds_accepted": 1, "angle_from_the_leaving_atom": 121}, {"atoms": "Si2–N3", "group": "NH₃", "length_ang": 1.975, "bond_order": 0.43, "charge": -0.78, "hydrogen_bonds_accepted": 0, "angle_from_the_leaving_atom": 89}, {"atoms": "Si2–O4", "group": "OH", "length_ang": 1.679, "bond_order": 0.7, "charge": -0.88, "hydrogen_bonds_accepted": 1, "angle_from_the_leaving_atom": 121}, {"atoms": "Si2–F6", "group": "F", "length_ang": 1.707, "bond_order": 0.5, "charge": -0.65, "hydrogen_bonds_accepted": 0, "angle_from_the_leaving_atom": 92}]}, "intermediate 1", "saddle 2", "intermediate 2", "saddle 3", "the products' complex"], "barrier_at_25_C_kJ_per_mol": {"ωB97M-V": 47.6, "PBE0-D3(BJ)": 46.5, "r²SCAN-D4": 46.2, "LC-ωPBE-D3(BJ)": 51.9, "CCSD(T)": 51.9, "ωB97M-V in C-PCM": 43.8}}, "other_minima": [{"point": "intermediate 8", "what": "an adduct", "molecules": "SiH₁₀N₃O₂⁺ + HF₂⁻ + 2 H₂O", "free_energy_at_25_C_kJ_per_mol": {"ωB97M-V": -69.7, "PBE0-D3(BJ)": -70.6, "r²SCAN-D4": -76.6, "LC-ωPBE-D3(BJ)": -74.8, "CCSD(T)": -68.7, "ωB97M-V in C-PCM": -62.9}, "energy_without_thermal_terms_by_ωB97M-V_kJ_per_mol": -151.1, "centre": "Si2", "centre's_charge": 1.8, "centre's_neighbours": [{"atoms": "Si2–N5", "group": "NH₃, which leaves", "length_ang": 1.977, "bond_order": 0.43, "charge": -0.77, "hydrogen_bonds_accepted": 0}, {"atoms": "Si2–N1", "group": "NH₂", "length_ang": 1.738, "bond_order": 0.76, "charge": -1.02, "hydrogen_bonds_accepted": 1, "angle_from_the_leaving_atom": 90}, {"atoms": "Si2–N3", "group": "NH₃", "length_ang": 1.949, "bond_order": 0.46, "charge": -0.77, "hydrogen_bonds_accepted": 0, "angle_from_the_leaving_atom": 180}, {"atoms": "Si2–O4", "group": "OH", "length_ang": 1.649, "bond_order": 0.75, "charge": -0.95, "hydrogen_bonds_accepted": 0, "angle_from_the_leaving_atom": 87}, {"atoms": "Si2–O9", "group": "OH", "length_ang": 1.669, "bond_order": 0.71, "charge": -0.92, "hydrogen_bonds_accepted": 0, "angle_from_the_leaving_atom": 92}]}], "ways_into_side_wells": [{"from": "the reactants' complex", "to": "intermediate 8", "point": "saddle 9", "what": "Between the two ends of its descents, Si2–O8 forms and H20 moves from O8 to F7.", "unstable_mode_per_cm": "47i", "that_mode_mostly_changes": ["Si2–O8"], "free_energy_at_25_C_kJ_per_mol": {"ωB97M-V": 13.8, "PBE0-D3(BJ)": 10.0, "r²SCAN-D4": 2.3, "LC-ωPBE-D3(BJ)": 9.0, "CCSD(T)": 23.9, "ωB97M-V in C-PCM": 23.0}, "energy_without_thermal_terms_by_ωB97M-V_kJ_per_mol": -57.8, "centre": "Si2", "centre's_charge": 1.84, "centre's_neighbours": [{"atoms": "Si2–N5", "group": "NH₃, which leaves", "length_ang": 1.812, "bond_order": 0.59, "charge": -0.83, "hydrogen_bonds_accepted": 0}, {"atoms": "Si2–N1", "group": "NH₂", "length_ang": 1.664, "bond_order": 0.94, "charge": -1.04, "hydrogen_bonds_accepted": 0, "angle_from_the_leaving_atom": 115}, {"atoms": "Si2–N3", "group": "NH₃", "length_ang": 1.841, "bond_order": 0.56, "charge": -0.79, "hydrogen_bonds_accepted": 0, "angle_from_the_leaving_atom": 98}, {"atoms": "Si2–O4", "group": "OH", "length_ang": 1.592, "bond_order": 0.89, "charge": -0.94, "hydrogen_bonds_accepted": 0, "angle_from_the_leaving_atom": 109}, {"atoms": "Si2–O8", "group": "OH₂", "length_ang": 2.984, "bond_order": 0.06, "charge": -0.83, "hydrogen_bonds_accepted": 0, "angle_from_the_leaving_atom": 79}]}], "net_reaction": {"about": "That bond's reaction with the neutral reagent, between separate molecules in the continuum with no explicit water, each at 1 mol/L but for water, which is pure. Against eight measured equilibria, ωB97M-V's net reactions are 28 kJ/mol (109%) too favourable for the four in which HF replaces a borate's OH, and 6 (47%) off on average for the rest. Against the NBS tables (Wagman et al., J. Phys. Chem. Ref. Data 11, Suppl. 2, 1982), ωB97M-V in SMD hydrates a lone HF 14 kJ/mol (43%) too weakly, and a water 4 kJ/mol (16%) too strongly, which by itself makes the side with HF too high.", "smiles": "F + N[Si](N)(N)O >> N + N[Si](N)(O)F", "free_energy_at_25_C_kJ_per_mol": {"ωB97M-V": -93.7, "PBE0-D3(BJ)": -89.7, "r²SCAN-D4": -97.8, "LC-ωPBE-D3(BJ)": -90.5, "CCSD(T)": -92.8, "ωB97M-V in C-PCM": -95.4}, "energy_without_thermal_terms_by_ωB97M-V_kJ_per_mol": -90.4}, "other_saddles_or_held_points": {"about": "These are the structures' own B3LYP-D4 energies, with no thermal terms, above the reactants' complex. None is on the paths above.", "list": [{"between": ["intermediate 5", "an adduct"], "is_a_saddle": true, "energy_kJ_per_mol": -55.8, "changing_bonds_ang": ["N–H 1.30", "O–H 1.21"]}, {"between": ["the products' complex", "an adduct"], "is_a_saddle": true, "energy_kJ_per_mol": -55.7, "changing_bonds_ang": ["Si–N 3.05"]}, {"between": ["an adduct", "an adduct"], "is_a_saddle": true, "energy_kJ_per_mol": -23.1, "changing_bonds_ang": ["Si–F 2.75"]}, {"between": ["intermediate 2", "an adduct"], "is_a_saddle": true, "energy_kJ_per_mol": -11.0, "changing_bonds_ang": ["Si–F 2.43"]}, {"between": ["intermediate 8", "an adduct"], "is_a_saddle": true, "energy_kJ_per_mol": 18.5, "changing_bonds_ang": ["N–H 1.07", "Si–F 2.82", "F–H 1.53"]}, {"between": ["an adduct", "an adduct"], "is_a_saddle": true, "energy_kJ_per_mol": 21.8, "changing_bonds_ang": ["N–H 1.26", "O–H 1.26"]}, {"between": ["an adduct", "an adduct"], "is_a_saddle": true, "energy_kJ_per_mol": 25.5, "changing_bonds_ang": ["N–H 1.17", "O–H 1.38"]}]}, "starts_in_the_search": 8199, "series": ["Si–NH₂, with NH₂ or OH on the centre, in which what changes is the number of OH groups on the centre", "Si(NH₂)₂(OH)–NH₂ with each etchant"], "structures_ang": {"the separate cluster": ["N 0.001 1.604 -0.238", "Si 0.127 -0.075 0.105", "N -1.036 -0.932 1.031", "N 0.137 -0.829 -1.426", "O 1.470 -0.211 1.086", "H -0.708 1.931 -0.892", "H 0.132 2.283 0.509", "H -1.070 -0.804 2.040", "H -1.974 -1.060 0.658", "H 0.073 -1.840 -1.516", "H 0.624 -0.414 -2.216", "H 2.225 0.349 0.857"], "the reactants' complex": ["N 1.192 1.316 -0.063", "Si 1.200 -0.044 -1.104", "N 2.735 -0.596 -1.530", "O 0.306 0.152 -2.436", "N 0.349 -1.324 -0.099", "F 1.369 -1.252 2.406", "F 0.066 0.164 3.643", "O -2.394 -0.446 0.289", "O -1.143 1.512 1.626", "O -2.325 0.393 -2.284", "H 1.320 2.223 -0.515", "H 1.798 1.276 0.760", "H 3.546 -0.421 -0.940", "H 2.884 -1.382 -2.160", "H -0.689 0.274 -2.390", "H 0.439 -2.261 -0.509", "H 0.753 -1.372 0.872", "H 0.708 -0.529 3.051", "H -0.762 1.077 2.423", "H -2.057 0.293 0.868", "H -0.670 -1.139 0.018", "H -0.388 1.522 0.990", "H -3.125 -0.866 0.766", "H -2.487 0.116 -1.346", "H -2.625 1.313 -2.335"], "saddle 1": ["N 0.232 1.388 0.489", "Si 1.342 0.304 -0.197", "N 0.920 -1.357 -0.294", "O 2.908 0.719 0.056", "N 1.207 0.740 -1.986", "F 1.733 -0.346 2.248", "F -0.260 -0.783 3.277", "O -1.933 -1.339 -0.622", "O -2.540 -0.365 1.918", "O -1.554 0.538 -2.573", "H -0.748 1.312 0.220", "H 0.307 1.590 1.483", "H 1.017 -1.891 0.570", "H 1.316 -1.897 -1.065", "H 3.237 0.494 0.942", "H 1.548 1.691 -2.172", "H 1.735 0.112 -2.606", "H 0.717 -0.568 2.778", "H -1.697 -0.487 2.418", "H -0.954 -1.439 -0.524", "H 0.203 0.708 -2.296", "H -2.684 0.593 1.905", "H -2.215 -0.978 0.251", "H -1.814 -0.101 -1.858", "H -2.024 1.359 -2.362"], "intermediate 1": ["N 1.298 -0.523 -0.499", "Si 0.419 0.578 0.521", "N 1.182 2.022 1.232", "O -1.233 0.394 0.669", "N 0.017 1.689 -1.095", "F 3.530 2.270 0.483", "F 0.785 -0.342 1.908", "O -1.975 -2.148 1.481", "O -0.624 -2.573 -0.914", "O -2.530 -0.590 -1.662", "H 2.024 -1.075 -0.044", "H 1.622 -0.231 -1.419", "H 0.750 2.920 1.001", "H 1.241 1.972 2.251", "H 0.844 2.130 -1.510", "H -0.646 2.443 -0.887", "H -0.420 1.127 -1.833", "H 2.525 2.155 0.799", "H -1.492 -2.463 0.682", "H -1.505 -0.405 1.177", "H -1.510 -2.549 2.231", "H 0.112 -1.906 -0.828", "H -0.214 -3.387 -1.242", "H -1.983 -1.399 -1.635", "H -2.216 -0.109 -0.868"], "saddle 2": ["N 1.531 -0.600 -0.557", "Si 0.633 0.480 0.449", "N 1.343 1.978 1.192", "O -1.015 0.339 0.616", "N 0.236 1.615 -1.139", "F -0.355 3.722 1.402", "F 0.981 -0.420 1.846", "O -1.800 -2.166 1.452", "O -0.456 -2.653 -0.943", "O -2.354 -0.659 -1.702", "H 2.240 -1.178 -0.108", "H 1.840 -0.327 -1.488", "H 1.761 1.794 2.108", "H 2.081 2.403 0.619", "H -0.381 2.396 -0.890", "H -0.256 1.081 -1.862", "H 1.063 2.025 -1.587", "H 0.518 2.831 1.323", "H -1.326 -2.510 0.660", "H -1.303 -0.449 1.134", "H -1.357 -2.576 2.210", "H 0.298 -2.012 -0.879", "H -0.077 -3.481 -1.276", "H -1.809 -1.469 -1.663", "H -2.037 -0.166 -0.917"], "intermediate 2": ["N 0.886 -1.010 -2.404", "Si 1.111 0.116 -1.146", "N 1.008 -1.279 0.184", "O -0.054 1.048 -0.455", "N 1.386 1.549 -2.449", "F 2.636 0.440 -0.601", "F -1.470 0.350 1.605", "O 0.798 0.001 2.881", "O -3.466 1.998 2.038", "O -1.866 -2.010 0.524", "H 0.856 -0.769 -3.390", "H 0.686 -1.994 -2.250", "H 1.150 -0.910 1.139", "H 0.086 -1.747 0.201", "H -0.586 0.749 0.332", "H -1.816 -1.140 0.999", "H 2.166 1.369 -3.090", "H 1.593 2.435 -1.978", "H -0.113 0.149 2.517", "H 0.557 1.717 -3.029", "H 0.682 -0.626 3.611", "H -2.698 1.392 1.869", "H -3.206 2.841 1.640", "H 1.717 -2.004 0.037", "H -2.044 -2.666 1.214"], "saddle 3": ["N 2.459 0.047 1.405", "Si 0.925 0.706 1.349", "N -0.380 -0.319 2.106", "O 0.399 1.333 -0.024", "N 0.596 -1.664 -0.351", "F 0.971 1.885 2.460", "F -1.784 0.970 -1.072", "O -2.913 0.409 1.195", "O 1.629 0.760 -2.562", "O -0.955 -0.102 -3.314", "H 3.127 0.305 2.128", "H 2.762 -0.733 0.830", "H -1.359 -0.007 1.852", "H -0.286 -1.283 1.763", "H -1.037 -1.064 -3.236", "H -0.342 -1.714 -0.756", "H 0.882 -2.627 -0.162", "H -0.320 -0.340 3.132", "H -3.276 1.224 1.573", "H -0.534 1.177 -0.451", "H -2.590 0.660 0.286", "H 0.784 0.415 -2.927", "H 1.376 1.022 -1.655", "H 1.203 -1.321 -1.099", "H -1.335 0.260 -2.469"], "the products' complex": ["N -1.858 2.204 -0.846", "Si -1.117 0.406 -0.627", "N -0.542 -1.411 -0.485", "O -0.614 0.844 0.859", "N 2.745 1.034 -0.578", "F -2.653 -0.142 -0.810", "F 0.466 -0.723 2.514", "O 2.222 -1.419 0.637", "O -0.197 0.544 -1.998", "O -1.425 -2.461 2.163", "H 2.468 -0.542 0.226", "H -2.335 2.348 -1.743", "H 0.476 -1.489 -0.307", "H -0.744 -1.942 -1.337", "H 3.651 1.195 -1.022", "H 2.587 1.816 0.062", "H -0.674 -1.847 2.400", "H -1.000 -1.905 0.300", "H -2.550 2.400 -0.115", "H 1.658 -1.181 1.413", "H -0.172 0.204 1.507", "H -0.185 1.377 -2.490", "H -1.098 -3.352 2.353", "H 2.033 1.103 -1.308", "H -1.145 2.938 -0.767"], "intermediate 3": ["N -0.774 -1.183 0.519", "Si 0.060 -0.508 -1.086", "N 0.822 0.060 -2.795", "O -0.429 1.036 -0.852", "N 1.599 -1.098 -0.575", "F -0.957 -1.466 -1.956", "F -1.608 1.874 1.234", "O 2.586 0.906 1.257", "O -3.449 0.088 0.861", "O 0.182 0.639 2.729", "H -0.362 -0.773 1.375", "H -1.782 -0.952 0.561", "H 0.108 0.506 -3.380", "H 1.210 -0.713 -3.347", "H 1.033 0.811 2.270", "H 2.297 0.271 0.557", "H 2.361 -1.219 -1.239", "H 1.571 0.751 -2.680", "H -0.700 -2.202 0.601", "H 2.650 1.762 0.807", "H 1.658 -1.816 0.146", "H -3.873 -0.137 1.702", "H -2.819 0.833 1.075", "H -0.898 1.348 -0.017", "H -0.487 1.180 2.235"], "saddle 4": ["N -1.448 0.142 0.912", "Si 0.159 0.845 0.149", "N 2.000 0.435 -0.171", "O -0.256 0.171 -1.351", "N -0.119 2.480 -0.232", "F 0.644 1.072 1.751", "F 0.583 -1.652 0.816", "O 1.254 -1.380 3.318", "O 0.016 -2.599 -1.480", "O -2.674 0.882 -2.441", "H -1.268 -0.845 1.137", "H -2.239 0.177 0.261", "H 2.645 1.003 0.388", "H 2.141 -0.548 0.095", "H -1.801 0.607 -2.070", "H -0.344 2.797 -1.169", "H 0.088 3.241 0.407", "H 2.260 0.535 -1.156", "H -1.729 0.611 1.779", "H 1.006 -1.539 2.368", "H -0.154 -0.797 -1.493", "H 0.823 -2.890 -1.930", "H -3.084 0.057 -2.740", "H 0.294 -2.388 -0.542", "H 1.202 -0.416 3.392"], "intermediate 4": ["N -2.200 0.276 2.064", "Si -0.854 -0.484 0.835", "N 0.345 -1.508 -0.315", "O -1.241 0.687 -0.400", "N 0.460 0.600 1.443", "F -0.513 -1.648 2.050", "F -2.116 -1.510 0.252", "O 0.574 -0.661 -3.258", "O 0.772 1.717 -1.908", "O 2.708 0.962 -0.033", "H -2.373 1.266 1.870", "H -3.102 -0.204 1.991", "H 0.074 -2.495 -0.328", "H 0.366 -1.195 -1.297", "H 3.084 0.101 -0.271", "H 0.741 0.390 2.401", "H 0.197 1.587 1.426", "H 1.311 -1.475 0.022", "H -1.907 0.209 3.043", "H 1.445 -0.937 -3.578", "H -1.950 0.393 -0.988", "H 0.011 1.413 -1.348", "H 1.555 1.524 -1.342", "H 1.898 0.751 0.548", "H 0.715 0.244 -2.880"], "saddle 5": ["N 1.751 -1.326 -1.948", "Si 1.402 -0.657 -0.110", "N 0.272 0.722 -0.978", "O 0.085 -1.748 0.020", "N 1.144 0.080 1.565", "F 2.502 -1.836 0.427", "F 2.692 0.444 -0.391", "O -2.414 -0.694 -0.744", "O -0.554 1.931 1.535", "O -2.978 0.924 1.366", "H 2.016 -2.314 -1.902", "H 0.940 -1.278 -2.572", "H 0.777 1.221 -1.715", "H -0.591 0.353 -1.392", "H -3.587 1.642 1.139", "H 0.822 -0.635 2.221", "H 2.014 0.452 1.952", "H -0.024 1.431 -0.290", "H 2.520 -0.835 -2.414", "H -3.116 -1.351 -0.858", "H -0.803 -1.418 -0.223", "H -0.350 2.588 2.215", "H -2.076 1.363 1.474", "H 0.262 1.061 1.612", "H -2.704 -0.122 0.014"], "intermediate 5": ["N 1.629 -0.175 -1.761", "Si 0.476 -1.203 -0.586", "N -0.778 -2.223 0.487", "O 1.140 -0.474 0.789", "N -0.891 0.179 -0.794", "F -0.216 -1.918 -1.979", "F 1.601 -2.461 -0.529", "O 0.085 1.802 1.737", "O 0.948 2.519 -0.594", "O -1.869 0.132 2.030", "H 2.603 -0.470 -1.640", "H 1.408 -0.282 -2.755", "H -0.275 -2.915 1.050", "H -1.288 -1.618 1.149", "H -2.691 0.593 2.246", "H -1.499 0.248 0.036", "H -0.475 1.115 -0.915", "H -1.473 -2.737 -0.063", "H 1.595 0.832 -1.538", "H 0.573 2.085 2.523", "H 0.755 0.373 1.151", "H 0.641 2.354 0.367", "H 0.629 3.401 -0.832", "H -1.493 0.001 -1.602", "H -1.137 0.845 2.021"], "saddle 6": ["N 1.068 0.781 -0.828", "Si 0.422 -1.000 -0.234", "N -1.021 -0.959 -1.531", "O -0.500 -0.290 0.957", "N 2.009 -1.144 0.892", "F 1.418 -1.594 -1.506", "F 0.020 -2.603 0.161", "O 0.557 0.108 3.303", "O -1.499 1.945 -1.909", "O -2.095 1.499 0.577", "H 0.358 1.303 -1.359", "H 1.901 0.734 -1.421", "H -1.866 -1.359 -1.114", "H -1.277 -0.007 -1.846", "H -1.275 0.603 0.763", "H 2.832 -0.650 0.532", "H 2.286 -2.126 0.984", "H -0.811 -1.510 -2.368", "H 1.297 1.371 -0.023", "H 0.081 -0.051 2.424", "H 0.201 -0.559 3.908", "H -2.272 2.202 -2.432", "H -1.813 1.870 -0.945", "H 1.834 -0.791 1.843", "H -1.856 2.226 1.169"], "intermediate 6": ["N 1.281 1.034 -1.085", "Si 0.336 -0.657 -0.613", "N -0.939 -0.352 -2.063", "O -0.558 0.136 0.524", "N 1.784 -1.050 0.647", "F 1.347 -1.351 -1.826", "F -0.320 -2.207 -0.346", "O -1.336 -1.130 2.656", "O 0.646 2.023 1.841", "O -2.578 1.531 -0.264", "H 0.704 1.655 -1.660", "H 2.155 0.892 -1.599", "H -1.418 -1.229 -2.289", "H -1.666 0.323 -1.792", "H -3.378 1.100 0.070", "H 2.640 -1.396 0.204", "H 1.475 -1.777 1.299", "H -0.518 -0.024 -2.937", "H 1.497 1.572 -0.238", "H -1.037 -0.675 1.797", "H -1.601 -2.021 2.387", "H 1.088 1.603 2.593", "H 0.156 1.267 1.368", "H 2.042 -0.244 1.225", "H -1.802 0.976 0.100"], "saddle 7": ["N 1.698 0.454 -0.338", "Si -0.037 0.561 0.460", "N -1.413 0.550 1.812", "O -0.941 0.858 -0.826", "N 1.505 0.055 2.657", "F 0.010 -1.105 0.625", "F 0.413 2.057 1.067", "O -0.414 -0.035 -3.184", "O 1.668 -1.608 -2.470", "O -3.379 -0.115 -0.923", "H 1.754 -0.317 -1.029", "H 2.446 0.304 0.343", "H -1.058 0.373 2.756", "H -2.117 -0.169 1.617", "H -3.276 -1.077 -0.934", "H 0.994 0.010 3.542", "H 2.226 0.769 2.788", "H -1.904 1.448 1.842", "H 1.924 1.321 -0.835", "H -1.222 -0.480 -3.480", "H -0.629 0.321 -2.247", "H 0.866 -1.125 -2.803", "H 1.332 -2.453 -2.136", "H 1.991 -0.841 2.569", "H -2.436 0.244 -0.875"], "saddle 8": ["N -0.136 1.399 -0.683", "Si 0.263 1.366 1.115", "N 1.492 2.468 1.471", "O -1.058 2.183 1.716", "N 0.054 -0.225 1.744", "F 2.088 0.307 0.114", "F 2.109 -1.735 -0.942", "O -2.112 -1.759 0.760", "O 0.305 -1.954 -2.947", "O -1.790 -0.616 -1.724", "H -0.580 2.290 -0.933", "H 0.717 1.314 -1.247", "H 2.473 2.276 1.303", "H 1.327 3.246 2.104", "H -1.902 1.712 1.761", "H 0.848 -0.859 1.666", "H -0.290 -0.240 2.705", "H 2.094 -0.787 -0.449", "H 0.984 -1.922 -2.235", "H -1.331 -1.246 1.099", "H -1.850 -2.690 0.826", "H 0.164 -2.898 -3.118", "H -1.100 -1.144 -2.191", "H -1.981 -1.123 -0.899", "H -0.786 0.637 -1.015"], "intermediate 7": ["N 1.960 -0.997 -1.587", "Si 0.889 -0.814 -0.173", "N -0.136 0.545 -1.175", "O -0.539 -1.696 -0.139", "N 1.228 0.379 1.043", "F 1.745 -2.014 0.688", "F 3.743 0.718 -1.615", "O -3.203 -0.907 -0.520", "O -1.021 0.547 2.737", "O -2.347 1.541 0.569", "H 2.460 -1.889 -1.588", "H 1.511 -0.905 -2.501", "H 0.449 1.318 -1.508", "H -0.592 0.148 -2.002", "H -2.686 2.441 0.679", "H -0.183 0.454 2.204", "H 2.013 0.182 1.661", "H -0.889 0.966 -0.605", "H 2.973 -0.016 -1.592", "H -2.296 -1.271 -0.428", "H -0.471 -2.540 0.331", "H -0.796 1.155 3.457", "H -1.948 1.287 1.439", "H 1.235 1.367 0.791", "H -3.100 0.001 -0.166"], "intermediate 8": ["N 1.215 1.451 0.298", "Si -0.204 1.045 -0.619", "N -1.239 0.892 1.025", "O -0.480 -0.521 -1.057", "N 0.840 1.209 -2.290", "F -1.857 -4.459 -0.425", "F -1.666 -2.300 0.438", "O -0.146 -1.492 2.488", "O -1.298 2.205 -1.114", "O 2.331 -0.979 1.262", "H 1.989 -0.144 0.846", "H 1.992 1.922 -0.164", "H -2.210 0.625 0.834", "H -1.285 1.779 1.536", "H 1.210 2.150 -2.467", "H 1.644 0.573 -2.287", "H 2.496 -1.580 0.519", "H -0.859 0.181 1.674", "H 1.101 1.850 1.229", "H 0.747 -1.399 2.088", "H -0.961 -1.160 -0.469", "H -1.179 2.628 -1.976", "H -1.772 -3.509 -0.045", "H 0.282 0.953 -3.111", "H -0.689 -1.919 1.786"], "saddle 9": ["N -2.467 0.258 1.165", "Si -0.919 0.466 0.590", "N -0.840 2.258 0.179", "O 0.343 0.157 1.510", "N -0.613 -0.201 -1.066", "F 2.607 0.309 0.628", "F 0.177 -2.641 -1.030", "O -1.306 -2.450 1.092", "O 1.553 1.766 -1.242", "O 2.750 -2.105 -0.561", "H -3.153 1.008 1.204", "H -2.821 -0.649 1.455", "H 0.050 2.440 -0.336", "H -1.610 2.590 -0.419", "H 1.803 -2.327 -0.735", "H -0.293 -1.243 -1.072", "H -1.435 -0.136 -1.680", "H -0.840 2.855 1.017", "H 2.146 2.259 -1.828", "H -0.706 -2.676 0.334", "H -0.753 -2.529 1.882", "H 2.127 1.274 -0.594", "H 1.330 0.205 1.160", "H 0.149 0.333 -1.524", "H 2.721 -1.221 -0.128"]}, "run_times": ["search by a learned potential (OrbMol-v2) plus a model of solvation (25 atoms): 498 s on 32 vCPUs (AMD EPYC).", "convergence of saddles, with the descents to their ends, by B3LYP-D4 in C-PCM water, in PySCF, 17 runs (25 atoms): 228 to 1,031 s each on 8 vCPUs (AMD EPYC, Intel Xeon).", "relaxation of the lowest candidates by B3LYP-D4 in C-PCM water, in PySCF, 11 runs (25 atoms): 178 to 390 s each on 8 vCPUs (AMD EPYC, Intel Xeon).", "vibrations by B3LYP-D4 in C-PCM water, in PySCF, 19 runs (25 atoms): 495 to 933 s each on 16 vCPUs (AMD EPYC, Intel Xeon).", "def2-TZVPD single points in PySCF, in four functionals in SMD water, and in ωB97M-V also in C-PCM and a vacuum, 28 runs (2 to 25 atoms): 11 to 1,271 s each on 4 vCPUs (AMD EPYC, Intel Xeon).", "search by a learned potential (OrbMol-v2) plus a model of solvation, 3 runs (12 to 13 atoms): 99 to 165 s each on 16 vCPUs (AMD EPYC).", "relaxation of the lowest candidates by B3LYP-D4 in C-PCM water, in PySCF, 6 runs (2 to 13 atoms): 12 to 146 s each on 4 vCPUs (AMD EPYC, Intel Xeon).", "vibrations by B3LYP-D4 in C-PCM water, in PySCF, 6 runs (2 to 13 atoms): 7 to 191 s each on 4 vCPUs (AMD EPYC).", "search by a learned potential (OrbMol-v2) plus a model of solvation, 3 runs (2 to 10 atoms): 11 to 41 s each on 4 vCPUs (AMD EPYC)."]}